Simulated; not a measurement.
{"formula": "BaSrMg2", "space_group": "Fm-3m", "property": "surface energy and work function", "of": {"face": "(1 0 0)", "terminations": ["2 Mg, with BaSr at 2.14 Å beneath it as cut", "BaSr, with 2 Mg at 2.14 Å beneath it as cut"]}, "method": {"name": "r²SCAN on a slab", "program": "dft", "known_error": "In our r²SCAN tests, work functions were 0.2 eV too low on average and up to 0.7 (37 faces of 16 crystals), and five elements' mean surface energies within 21% of measurement; compounds' are untested."}, "notes": ["The surface stress is rough: in our test on one face of a metal, it went from 0.8 to 1.9 N/m with the mesh and the thickness.", "The cut breaks 10.9 Ba–Mg (3.71 Å), 10.9 Sr–Mg (3.71 Å) and 5.4 Ba–Sr (4.29 Å) bonds per nm², for the two new faces together.", "The slab's two sides differ, so its energy and stress are their means, and any pair of numbers is in the order of the terminations.", "The slab is bare and stoichiometric. A learned potential (PET-OMat) chose its cut and starting positions, from which r²SCAN relaxed it, with its middle held. A reconstruction may have been missed, and no other thickness was tried."], "values": {"mean_surface_energy_J_per_m2": 0.58, "work_function_eV": [3.35, 2.55], "mean_tensile_surface_stress_averaged_over_directions_N_per_m": 0.4, "outer_atoms_move_out_from_slab_middle_A": [{"Mg": -0.01}, {"Sr": -0.16, "Ba": 0.01}]}, "structure": {"cell": {"a": 8.575}, "sites": [["Ba", "4a", 0, 0, 0], ["Sr", "4b", 0.5, 0.5, 0.5], ["Mg", "8c", 0.25, 0.25, 0.25]], "relaxed_in": "r²SCAN", "starting_structure": "a calculated one from the Alexandria database", "slab": {"atoms": 16, "thickness_A": 17.1, "surface_cell": {"a": 6.06, "b": 6.06, "gamma": 90.0}}}, "ground_state": {"method": "r²SCAN", "program": "dft", "energy_above_hull_meV_per_atom": 38, "magnetic_order": "none"}, "notes_on_the_results": {"notes": ["Another cut of this face gives 0.59 J/m²."]}, "run_times": {"this_property": ["The learned potential PET-OMat, first guess at the structure, which DFT may not use (4 atoms): 6 s on 4 vCPUs (AMD EPYC).", "The learned potential PET-OMat, screening and relaxations of candidate slabs, 3 runs (at most 112 atoms): from 20 s (1 face) to 94 s (9 faces) on 16 vCPUs, summing to 2.3 min.", "r²SCAN relaxation in a fixed cell, 6 runs (cell with vacuum): from 22 s (12 atoms, 36 k-points, 4 steps) to 2.1 min (32 atoms, 18 k-points, 5 steps) on 16 vCPUs (Intel Xeon), summing to 5.0 min.", "r²SCAN single point, 6 runs: from 12 s (16 atoms, 81 k-points, cell with vacuum) to 58 s (32 atoms, 45 k-points, cell with vacuum) on 16 vCPUs, summing to 3.4 min.", "r²SCAN single point, 5 runs: from 50 s (4 atoms, 1,134 k-points) to 94 s (4 atoms, 1,386 k-points) on 4 vCPUs (Intel Xeon), summing to 5.3 min.", "Together these used 3.2 vCPU-hours.", "These runs were for 6 cuts of its faces together."]}}